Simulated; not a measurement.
{"formula": "CsNa2Be6(BO3)5", "space_group": "C2", "property": "large polarons", "method": {"name": "r²SCAN, by Fröhlich's model and Feynman's solution of it, from the band masses, the Born charges and the vibrations at Γ", "program": "dft", "known_error": "In our tests on six simple semiconductors and halides, the electrons' coupling lay within 20% of the value that follows from measurements in five (listed by Devreese, arXiv:cond-mat/0004497) and was half of it in CuCl (whose measured phonon we took from memory), and holes, edges of d or f bands and compounds of Pb, Bi or Po weren't tested."}, "notes": ["Masses are in electron masses, at the polar phonons' energy from each band edge, and α is the Fröhlich coupling. The model leaves out short-range forces, which can trap a carrier whatever its α.", "Here k is in the reciprocal vectors of the cell that is given.", "The remaining notes are on the crystal's structure and ground state.", "The gap in r²SCAN is typically 20 to 30% too narrow, by our tests."], "caution": "Some of these results are doubtful; see the notes after them.", "values": {"electron_frohlich_coupling": 3.47, "electron_polaron_binding_meV": 200, "electron_polaron_mass_m_e": 1.2, "hole_frohlich_coupling": null, "hole_polaron_binding_meV": null, "hole_polaron_mass_m_e": null, "mean_longitudinal_polar_phonon_meV": 55}, "structure": {"cell": {"a": 13.872, "b": 4.418, "c": 10.848, "beta": 103.19}, "sites": [["Cs", "2a", 0, 0.0036, 0], ["Na", "4c", 0.1859, 0.4817, 0.5412], ["Be", "4c", 0.0125, 0.4754, 0.6346], ["Be", "4c", 0.1423, 0.975, 0.7017], ["Be", "4c", 0.2426, 0.4783, 0.0777], ["B", "2b", 0, 0.9692, 0.5], ["B", "4c", 0.1619, 0.4763, 0.8357], ["B", "4c", 0.1661, 0.4908, 0.2758], ["O", "2b", 0, 0.2784, 0.5], ["O", "4c", 0.0538, 0.8116, 0.6011], ["O", "4c", 0.0886, 0.4959, 0.3325], ["O", "4c", 0.1096, 0.3217, 0.7313], ["O", "4c", 0.1553, 0.4941, 0.1478], ["O", "4c", 0.1636, 0.7857, 0.8346], ["O", "4c", 0.2116, 0.3196, 0.9394], ["O", "4c", 0.2386, 0.9826, 0.6422]], "relaxed_in": "r²SCAN", "starting_structure": "a measured one from the Crystallography Open Database"}, "ground_state": {"method": "r²SCAN", "program": "dft", "energy_above_hull_meV_per_atom": 7, "magnetic_order": "none"}, "notes_on_the_results": {"notes": ["ε∞ is 2.41 and ε₀ is 5.96, and 1/ε∞ − 1/ε₀, as a mean over directions, is 0.246. The longitudinal polar modes that screen most lie between 8 and 179 meV. One mean stands for them only roughly.", "Electrons, at Γ: the conductivity mass is 0.57, and α uses ⟨√m⟩² = 0.58. Summed over the polar modes, α is 3.47, and with a mean phonon of 55 meV the length √(ħ/2mω) is 11.0 Å. The polaron is bound by 200 meV, and its mass is 1.2.", "Holes, at Γ: the conductivity mass is 5.5, and α uses ⟨√m⟩² = 6.7. Summed over the polar modes, α is 11.94, and with a mean phonon of 55 meV the length √(ħ/2mω) is 3.2 Å. The polaron is bound by 985 meV, and its mass is 4200. With the band's anisotropy, the coupling is taken to add to the polaron's mass as α = 14.88 would in a round band. By direction and band, the masses run from about 2.5 to 16 or more, so one mass stands for them only roughly. The polaron's binding and mass are unsure, since so strongly coupled a carrier may well trap itself and hop, which a large polaron's model doesn't describe. None of these numbers for the holes counts as a value, since in r²SCAN another valley at a point near k = (0.5, 0.5, −0.5), or a flat stretch of the band, lies within 0.05 eV of their edge, and the model leaves that out."]}, "run_times": {"this_property": ["r²SCAN DFPT Γ-point phonons, permittivity and Born charges with their ground state (29 atoms, 30 k-points, further k-points of its own for the field's response): 57 s on 16 vCPUs (AMD EPYC).", "r²SCAN single point with band energies, 4 runs (29 atoms, 30 k-points): from 10 s (bands at 22 k-points) to 23 s (bands at 105 k-points) on 16 vCPUs (AMD EPYC), summing to 54 s.", "Together these used 30 vCPU-minutes."]}}